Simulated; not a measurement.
{"formula": "FeP4", "space_group": "C222_1", "property": "quasiparticle band gap", "method": {"name": "G₀W₀ from r²SCAN with the DFT code's correction for the incomplete basis, without phonons or spin–orbit coupling", "program": "The DFT code, with the basis correction from", "known_error": "In our tests on 9 compounds of Fe, Co or Ni, G₀W₀ from r²SCAN with the basis correction and the self-energy's diagonal alone missed 9 measured band gaps by 0.3 eV on average (by 35% in the median) and by 0.4 at worst, and was too wide in 8 and too narrow in 1. Spin–orbit coupling was included in 7 of those tests."}, "notes": ["If the gap lies between d levels of Fe, it is among the least sure in GW, and can change by over 0.5 eV with the functional that GW starts from.", "Coordinates of k are in the reciprocal axes of the conventional cell.", "The remaining notes are on the crystal's structure and ground state.", "A real form can lie above another if it is made at high pressure or temperature. DFT can also misrank two forms, as r²SCAN puts rutile above anatase, and hcp Co above bcc.", "r²SCAN puts the magnetic metals Cr, Fe and Co too low in energy beside many of their compounds, so one that has been made can seem unstable, most of all where that element is among its competing phases."], "caution": "The crystal's structure or ground state is in some doubt; see the notes after the results.", "structure": {"cell": {"a": 4.989, "b": 10.205, "c": 5.53}, "sites": [["Fe", "4b", 0, 0.1736, 0.25], ["P", "8c", 0.1802, 0.1823, 0.6339], ["P", "8c", 0.2116, 0.4812, 0.6976]], "relaxed_in": "r²SCAN", "starting_structure": "a measured one from the Crystallography Open Database"}, "values": {"band_gap_eV": 1.22, "gap_type": "indirect", "valence_top_at": "near k = (0.4, 0, 0)", "conduction_bottom_at": "near k = (0, 1, 0.4)", "least_direct_gap_eV": 1.47, "least_direct_gap_at": "near k = (0.43, 0, 0)", "numerical_error_eV": 0.26, "quasiparticle_weight_at_valence_top": 0.71, "quasiparticle_weight_at_conduction_bottom": 0.74, "gap_between_the_same_states_in_r²SCAN_eV": 1.1, "gap_between_the_same_states_with_bare_exchange_eV": 7.5}, "measured": ["Measured on FeP4 (monoclinic, P21/c): band gap 0.32 eV (300 K, thermal gap, twice the resistivity activation energy, resistivity vs temperature)."], "ground_state": {"method": "r²SCAN", "program": "dft", "energy_above_hull_meV_per_atom": 27, "band_gap_eV": 1.1, "magnetic_order": "none"}, "notes_on_the_results": {"notes": ["On 90 k-points, with the screening and the empty bands cut off at 100 eV, G₀W₀'s gap is an unconverged 1.09 eV between the final edge states. Extrapolating the mesh, from 48 and 90 points, changes that by 0.00 eV. The DFT code's own correction for the incomplete basis, taken from two further runs on that finer mesh, one without it and one with it and with the program's own choice of bands and screening cutoff, changes it by +0.14 eV. An edge lies between the mesh's points, where the correction is interpolated. The numerical error is about ±0.26 eV, mostly from the basis. The basis's share of that error isn't measured for this crystal, but is taken as 40% of the correction, and at least 0.25 eV.", "The compact d levels of Fe converge very slowly with the basis in GW, so where they form a band edge, the gap rests on the DFT code's correction for that basis, and may be off by a few tenths of an eV.", "As is usual, this G₀W₀ takes only the self-energy's diagonal, and linearises the quasiparticle equation. The weights Z are from the runs without the basis correction.", "The DFT code gives the quasiparticle levels and their correction for the basis, and our own scripts extrapolate them in k-points and interpolate them onto a denser mesh of k-points.", "The remaining notes are on the crystal's structure and ground state.", "The crystal lies 27 meV per atom above another structure of this formula, a measured one (COD 1539808) in space group C2/c."]}, "run_times": {"this_property": ["G₀W₀@r²SCAN quasiparticle energies with their ground state (10 atoms, 48 k-points, 356 bands, 100 eV screening cutoff): 42 s on 4 vCPUs (AMD EPYC).", "G₀W₀@r²SCAN quasiparticle energies with their ground state (10 atoms, 90 k-points, 356 bands, 100 eV screening cutoff): 36 s on 16 vCPUs (AMD EPYC).", "r²SCAN single point with band energies (10 atoms, 72 k-points, bands at 30 k-points): 12 s on 4 vCPUs (AMD EPYC).", "G₀W₀@r²SCAN quasiparticle energies without the basis correction, with their ground state (10 atoms, 90 k-points, 356 bands, 100 eV screening cutoff): 82 s on 4 vCPUs (Intel Xeon).", "G₀W₀@r²SCAN quasiparticle energies with the basis correction, with their ground state (10 atoms, 90 k-points, 232 bands, 100 eV screening cutoff): 83 s on 4 vCPUs (Intel Xeon).", "Together these used 24 vCPU-minutes."]}}